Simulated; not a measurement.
{"series": "Ions by the loss of NEt2 from TiClₙ(NEt2), in the gas", "what_changes": "the number of Cl ligands, n", "about": "These values are gathered from the members' own records, and the series may have further members that aren't given here. A pair of members is compared in the methods that have both. The methods disagree on it if two put it in opposite orders, each by more than any stated margin, and it's otherwise too close to tell if one is within that margin. Signs are counted likewise. A percentage is null where the mean size is within the margin. Agreement between methods doesn't show that they're right.", "quantities": [{"quantity": "the threshold at 0 K of dissociative attachment, with the electron on what is lost, in eV", "methods_and_checks": ["A threshold is the least energy that an electron has to bring for the parts at rest, with no barrier or resonance calculated, and a negative one means that the step gives out energy. Single points in PySCF, in a triple-zeta basis with diffuse functions (quadruple zeta for CCSD(T)), on ωB97X-D3(BJ) structures, with a shared spin–orbit shift and, unless the value is vertical, zero-point energy. A member may never have been made. Each ion has the lowest form that any start reached. Other isomers weren't searched for, and may lie lower. Thresholds of attachment aren't checked against measurements."], "members": [{"member": "e⁻ + Ti(NEt2) → Ti + NEt2⁻", "note": "The methods disagree on the spin of Ti: the quintet is lower in r²SCAN-D4, by up to 0.37 eV. The relaxed Ti is taken as the triplet in every method. The doublet of Ti(NEt2) lies too close to its quartet to be sure of its spin. Its own record has more doubts.", "ωB97M-V": 2.0, "PBE0-D3(BJ)": 2.5, "r²SCAN-D4": 2.88, "B2GP-PLYP-D3(BJ)": 2.06, "CCSD(T)": 2.12}, {"member": "e⁻ + TiCl2(NEt2) → TiCl2 + NEt2⁻", "ωB97M-V": 2.64, "PBE0-D3(BJ)": 2.77, "r²SCAN-D4": 2.85, "B2GP-PLYP-D3(BJ)": 2.85}, {"member": "e⁻ + TiCl3(NEt2) → TiCl3 + NEt2⁻", "ωB97M-V": 2.25, "PBE0-D3(BJ)": 2.43, "r²SCAN-D4": 2.58, "B2GP-PLYP-D3(BJ)": 2.77}], "agreement": {"margin": 0.05, "all methods": {"on_each_member's_sign": {"agree": 3, "disagree": 0}, "on_each_pair's_order": {"agree": 1, "disagree": 1, "too_close_to_tell": 1}}, "PBE0-D3(BJ) against ωB97M-V": {"on_each_member's_sign": {"agree": 3, "disagree": 0}, "on_each_pair's_order": {"agree": 2, "disagree": 1}, "mean_difference": 0.27, "mean_absolute_difference_as_percent_of_the_mean_size": 11.8, "mean_absolute_difference_in_changes_between_members_as_percent_of_their_mean_size": 57.8}, "r²SCAN-D4 against ωB97M-V": {"on_each_member's_sign": {"agree": 3, "disagree": 0}, "on_each_pair's_order": {"agree": 1, "disagree": 1, "too_close_to_tell": 1}, "mean_difference": 0.473, "mean_absolute_difference_as_percent_of_the_mean_size": 20.6, "mean_absolute_difference_in_changes_between_members_as_percent_of_their_mean_size": 104.7}, "B2GP-PLYP-D3(BJ) against ωB97M-V": {"on_each_member's_sign": {"agree": 3, "disagree": 0}, "on_each_pair's_order": {"agree": 3, "disagree": 0}, "mean_difference": 0.263, "mean_absolute_difference_as_percent_of_the_mean_size": 11.5, "mean_absolute_difference_in_changes_between_members_as_percent_of_their_mean_size": 71.9}}}, {"quantity": "the threshold at 0 K of dissociative ionisation, in eV", "methods_and_checks": ["A threshold is the least energy that an electron has to bring for the parts at rest, with no barrier or resonance calculated, and a negative one means that the step gives out energy. Single points in PySCF, in a triple-zeta basis with diffuse functions (quadruple zeta for CCSD(T)), on ωB97X-D3(BJ) structures, with a shared spin–orbit shift and, unless the value is vertical, zero-point energy. A member may never have been made. Each ion has the lowest form that any start reached. Other isomers weren't searched for, and may lie lower. The check that follows covers only the members that are marked as within it. On 16 measured thresholds of dissociative ionisation (of halomethanes, three hydrides and three carbonyls), ωB97M-V is off by a mean of 0.25 eV (2.1%), which passes the limit of 3% that was set beforehand, as do its trends."], "members": [{"member": "e⁻ + Ti(NEt2) → Ti⁺ + NEt2 + 2 e⁻", "note": "ωB97M-V is 0.68 eV from CCSD(T) for this value, so the main value is unsure. The doublet of Ti(NEt2) lies too close to its quartet to be sure of its spin. Its own record has more doubts.", "ωB97M-V": 9.26, "PBE0-D3(BJ)": 9.5, "r²SCAN-D4": 9.59, "B2GP-PLYP-D3(BJ)": 9.55, "CCSD(T)": 9.93}, {"member": "e⁻ + TiCl3(NEt2) → TiCl3⁺ + NEt2 + 2 e⁻", "ωB97M-V": 12.08, "PBE0-D3(BJ)": 11.98, "r²SCAN-D4": 11.85, "B2GP-PLYP-D3(BJ)": 12.19}], "agreement": {"margin": 0.05, "all methods": {"on_each_member's_sign": {"agree": 2, "disagree": 0}, "on_each_pair's_order": {"agree": 1, "disagree": 0}}, "PBE0-D3(BJ) against ωB97M-V": {"on_each_member's_sign": {"agree": 2, "disagree": 0}, "on_each_pair's_order": {"agree": 1, "disagree": 0}, "mean_difference": 0.07, "mean_absolute_difference_as_percent_of_the_mean_size": 1.6, "mean_absolute_difference_in_changes_between_members_as_percent_of_their_mean_size": 12.1}, "r²SCAN-D4 against ωB97M-V": {"on_each_member's_sign": {"agree": 2, "disagree": 0}, "on_each_pair's_order": {"agree": 1, "disagree": 0}, "mean_difference": 0.05, "mean_absolute_difference_as_percent_of_the_mean_size": 2.6, "mean_absolute_difference_in_changes_between_members_as_percent_of_their_mean_size": 19.9}, "B2GP-PLYP-D3(BJ) against ωB97M-V": {"on_each_member's_sign": {"agree": 2, "disagree": 0}, "on_each_pair's_order": {"agree": 1, "disagree": 0}, "mean_difference": 0.2, "mean_absolute_difference_as_percent_of_the_mean_size": 1.9, "mean_absolute_difference_in_changes_between_members_as_percent_of_their_mean_size": 6.4}}}, {"quantity": "the threshold at 0 K of dissociative attachment, with the electron on what remains, in eV", "methods_and_checks": ["A threshold is the least energy that an electron has to bring for the parts at rest, with no barrier or resonance calculated, and a negative one means that the step gives out energy. Single points in PySCF, in a triple-zeta basis with diffuse functions (quadruple zeta for CCSD(T)), on ωB97X-D3(BJ) structures, with a shared spin–orbit shift and, unless the value is vertical, zero-point energy. A member may never have been made. Each ion has the lowest form that any start reached. Other isomers weren't searched for, and may lie lower. Thresholds of attachment aren't checked against measurements."], "members": [{"member": "e⁻ + Ti(NEt2) → Ti⁻ + NEt2", "note": "ωB97M-V is 0.35 eV from CCSD(T) for this value, so the main value is unsure. The doublet of Ti(NEt2) lies too close to its quartet to be sure of its spin. Its own record has more doubts.", "ωB97M-V": 2.6, "PBE0-D3(BJ)": 2.7, "r²SCAN-D4": 2.65, "B2GP-PLYP-D3(BJ)": 2.84, "CCSD(T)": 2.95}, {"member": "e⁻ + TiCl3(NEt2) → TiCl3⁻ + NEt2", "ωB97M-V": 0.73, "PBE0-D3(BJ)": 0.97, "r²SCAN-D4": 1.34, "B2GP-PLYP-D3(BJ)": 1.44}], "agreement": {"margin": 0.05, "all methods": {"on_each_member's_sign": {"agree": 2, "disagree": 0}, "on_each_pair's_order": {"agree": 1, "disagree": 0}}, "PBE0-D3(BJ) against ωB97M-V": {"on_each_member's_sign": {"agree": 2, "disagree": 0}, "on_each_pair's_order": {"agree": 1, "disagree": 0}, "mean_difference": 0.17, "mean_absolute_difference_as_percent_of_the_mean_size": 10.2, "mean_absolute_difference_in_changes_between_members_as_percent_of_their_mean_size": 7.5}, "r²SCAN-D4 against ωB97M-V": {"on_each_member's_sign": {"agree": 2, "disagree": 0}, "on_each_pair's_order": {"agree": 1, "disagree": 0}, "mean_difference": 0.33, "mean_absolute_difference_as_percent_of_the_mean_size": 19.8, "mean_absolute_difference_in_changes_between_members_as_percent_of_their_mean_size": 29.9}, "B2GP-PLYP-D3(BJ) against ωB97M-V": {"on_each_member's_sign": {"agree": 2, "disagree": 0}, "on_each_pair's_order": {"agree": 1, "disagree": 0}, "mean_difference": 0.475, "mean_absolute_difference_as_percent_of_the_mean_size": 28.5, "mean_absolute_difference_in_changes_between_members_as_percent_of_their_mean_size": 25.1}}}]}